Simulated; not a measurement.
{"material": "amorphous SiO₂/largely crystalline HfO₂ with an oxide layer of 50% Ba and 50% Tl, at 10.9×10¹⁴ cations/cm²", "family": "thinner and thicker dipole layers between amorphous silica and largely crystalline hafnia", "design": {"dopant": "Tl", "codopant": "Ba", "share": 50, "cations": 12}, "added_cations_1e14_per_cm2": {"Ba": 5.44, "Tl": 5.44}, "method": "Learned potentials made this structure. NEP89 quenched the two films, and PET-MAD relaxed them, and then, with every mass set to 25 u, melted the middle of the stack at 5000 K, held it at 3200 K for 4.5 ps, cooled it to 1400 K in 9 ps and then to 100 K, and relaxed it. r²SCAN at 500 eV (PAW, Γ point, dipole correction) then relaxed it for up to 12 steps, towards 0.12 eV/Å. Atoms tagged 0 stayed where the potentials put them, and those tagged 2 moved as one body. The undoped stacks' and crystalline oxides' values were calculated beforehand in the DFT code, with the same PAW files. A threshold shift is the vacuum step of a blank, which is the same stack with a layer of HfO₂, less this stack's. The blank's layer has as many cations as this one. What HSE06 adds to the blank is taken from a blank with eight. No cell was tested for whether bonds still join the silica to the hafnia.", "check_against_measurements": "At this dose the method failed its check. With La, Al and Y, mean shifts from the blank were 0.37 V off, where predicting no shift gives 0.29, though the three came out in the measured order. From the stack with no layer, which wasn't the check's zero, they were 0.20 V off. The measured values were interpolated or scaled from other doses, and the other elements and quantities are unchecked at this one. No measured shift was compared for Ba. No measured shift was compared for Tl.", "limits": "There is no silicon channel, gate metal or fixed charge, and the layer was put at the interface by hand. The potentials have no explicit long-range electrostatics. PET-MAD's energies favour large dipoles more than r²SCAN's do, so it probably exaggerates differences between layers. The slab's free faces can set its gap. The melt's height is fixed by an assumed volume for each oxide, which the added thickness mostly repeats.", "note": "This is one small glass. Its step scatters from glass to glass by 0.6 to 1.2 V, depending on the layer, so only the mean of many is a prediction. A state's shares are as the DFT code divides it among the atoms, and another division would give other shares.", "zero_of_the_shifts": "The blank only adds HfO₂ to HfO₂, which should shift nothing, yet its vacuum step lies 0.41 ± 0.05 V from that of the stack with no layer, for an unknown cause. So the zero of these shifts is unsure by about that much, and those from the blank were mostly more negative than the measured ones.", "threshold_shift_of_all_cells_V": {"mean": -1.543, "standard_error": 0.081, "cells": 124, "mean_from_the_stack_with_no_layer": -1.138}, "r2SCAN": {"vacuum_step_hafnia_less_silica_eV": -1.16, "slab_gap_eV": 2.513, "highest_filled_state_shares": {"Si": 0.0, "O": 0.6, "Hf": 0.02, "Ba": 0.04, "Tl": 0.34}, "lowest_empty_state_shares": {"Si": 0.0, "O": 0.24, "Hf": 0.02, "Ba": 0.07, "Tl": 0.67}, "threshold_shift_V": -0.752, "largest_force_left_eV_per_angstrom": 0.105, "dopants": {"Ba": {"effective_coordination_number": 4.74, "oxygen_bond_angstrom": 2.67, "share_of_its_oxygens_on_Si": 0.25, "share_of_its_oxygens_on_Hf": 0.7}, "Tl": {"effective_coordination_number": 2.76, "oxygen_bond_angstrom": 2.516, "share_of_its_oxygens_on_Si": 0.44, "share_of_its_oxygens_on_Hf": 0.56}}, "Si_O_Si_bridges": 45, "oxygens_on_one_Si": 6, "O_O_bonds": 0}, "structure_from_the_learned_potentials": {"cell_angstrom": [10.5, 10.5, 31.0], "elements": "Si O Si O O O O O O Si O O O O Si Si O Si O Si O O O O Si O Si Si O O Si O O Si Si Si O O O Si O Si O O O Si Si Si Si O O O O O O O O O O O Si Si O O Si O O Si O O O O O O O Hf Hf O O Hf O O O Hf O O Hf O Hf O O Hf O Hf O O Hf Hf O O Hf O O Hf O O O O Hf Hf Hf O O O O O Hf O Hf O O O O O O O O Hf Hf O O O Hf Hf Hf O O O O O O Hf Hf O O Ba Ba Tl Tl Tl O Tl O O O Ba Ba O O O Tl Ba Ba Tl O", "tags": "000101000011010100011110011110011111011001010010000110010001110111100011112121111121212121212111112212112121222211122122222112111221221212221222111111111111111111111", "positions_angstrom": [[9.522, 5.212, 6.572], [1.116, 10.161, 7.782], [8.882, 2.516, 6.565], [2.367, 9.706, 11.676], [2.77, 6.05, 5.74], [8.27, 2.835, 12.746], [8.828, 3.955, 5.788], [6.67, 3.954, 9.138], [2.35, 8.626, 5.857], [1.227, 9.735, 6.193], [0.967, 5.729, 12.771], [9.019, 5.268, 12.627], [7.623, 1.512, 6.298], [5.835, 8.585, 12.855], [9.323, 7.994, 6.512], [3.4, 4.404, 9.304], [2.025, 3.406, 5.477], [4.542, 7.228, 9.023], [2.175, 1.933, 7.528], [3.218, 0.47, 11.108], [6.233, 2.389, 11.099], [0.792, 1.767, 9.741], [4.718, 0.271, 11.617], [5.944, 7.46, 8.204], [6.15, 8.318, 6.824], [4.135, 8.269, 10.201], [10.095, 6.495, 12.297], [10.345, 7.914, 9.611], [2.992, 0.436, 9.506], [8.635, 5.38, 7.94], [1.447, 2.0, 6.07], [6.947, 9.624, 10.614], [5.895, 2.76, 13.77], [6.088, 9.874, 11.988], [9.228, 3.812, 11.897], [1.396, 2.789, 10.867], [1.71, 0.561, 5.35], [4.271, 3.087, 9.594], [3.01, 7.782, 17.248], [3.375, 7.465, 6.308], [9.518, 6.581, 5.729], [6.785, 2.149, 12.598], [7.717, 8.217, 6.404], [4.295, 5.733, 9.666], [3.365, 7.484, 7.933], [2.111, 4.739, 6.453], [2.666, 8.265, 10.955], [8.258, 4.146, 8.915], [6.875, 0.624, 7.464], [3.033, 4.495, 7.749], [9.944, 7.774, 8.018], [6.914, 0.524, 12.906], [0.242, 3.175, 11.935], [5.924, 9.937, 6.916], [8.842, 2.826, 8.163], [9.56, 9.228, 10.118], [4.935, 7.755, 5.853], [0.576, 4.932, 6.952], [10.242, 9.147, 5.823], [1.461, 8.033, 9.891], [8.309, 10.284, 9.938], [5.819, 2.671, 9.579], [5.98, 1.523, 8.457], [9.962, 6.714, 10.658], [2.496, 6.063, 13.218], [8.91, 4.141, 10.366], [8.729, 1.066, 10.75], [1.67, 0.915, 8.68], [10.326, 1.927, 6.193], [8.086, 10.448, 8.309], [2.066, 4.124, 10.218], [2.553, 6.701, 14.721], [2.896, 4.216, 20.968], [9.58, 9.448, 20.943], [1.437, 4.789, 25.646], [2.978, 2.848, 17.692], [8.443, 6.234, 24.116], [8.084, 3.561, 21.101], [8.569, 5.131, 18.307], [10.419, 7.854, 21.532], [9.023, 9.884, 17.915], [1.418, 1.566, 21.91], [6.686, 2.398, 23.64], [10.054, 2.331, 21.432], [1.431, 2.345, 25.583], [5.918, 9.448, 16.842], [3.186, 3.641, 25.222], [3.153, 1.732, 19.5], [6.687, 3.648, 25.226], [8.43, 1.135, 21.992], [4.94, 10.039, 25.642], [3.288, 2.299, 21.39], [10.184, 7.641, 23.625], [3.2, 7.801, 21.563], [8.481, 6.714, 21.865], [1.675, 8.882, 20.984], [8.433, 10.423, 19.694], [3.62, 6.057, 16.519], [6.69, 10.368, 23.829], [8.443, 10.046, 25.64], [6.663, 2.154, 21.434], [3.19, 5.112, 23.83], [4.866, 8.816, 21.254], [6.537, 7.643, 21.411], [10.187, 10.367, 23.818], [1.465, 4.343, 18.424], [3.185, 2.391, 23.634], [10.449, 4.213, 20.858], [4.941, 0.982, 24.12], [10.19, 8.895, 25.208], [1.438, 0.979, 24.107], [10.179, 2.395, 23.628], [10.328, 6.671, 19.882], [4.4, 4.844, 18.211], [3.158, 6.602, 19.944], [8.439, 2.353, 25.592], [4.941, 6.23, 24.119], [4.91, 6.344, 21.99], [3.192, 8.893, 25.212], [6.701, 7.646, 23.634], [3.194, 7.639, 23.63], [3.192, 10.364, 23.822], [4.934, 4.791, 25.65], [4.542, 1.996, 16.802], [7.151, 8.791, 19.888], [1.44, 7.598, 25.578], [4.895, 1.158, 22.003], [1.46, 5.343, 20.109], [8.653, 5.27, 20.221], [8.45, 7.602, 25.591], [6.69, 5.119, 23.837], [6.836, 1.176, 19.7], [8.438, 0.986, 24.114], [1.44, 6.225, 24.112], [4.702, 5.191, 20.173], [4.933, 2.348, 25.596], [9.953, 1.43, 19.667], [4.946, 7.599, 25.588], [8.44, 4.796, 25.647], [10.189, 5.112, 23.826], [6.593, 6.082, 20.046], [6.696, 8.896, 25.218], [10.186, 3.642, 25.218], [1.441, 10.039, 25.633], [2.888, 7.241, 12.15], [3.403, 2.636, 14.267], [5.93, 6.128, 13.228], [4.003, 9.227, 15.475], [0.676, 8.505, 14.953], [9.877, 0.242, 12.587], [1.612, 1.576, 17.094], [0.213, 5.419, 16.671], [3.571, 4.894, 13.091], [5.233, 3.425, 20.85], [1.481, 6.458, 22.036], [7.497, 7.657, 17.511], [6.785, 0.929, 15.822], [9.848, 7.818, 13.133], [2.771, 4.24, 16.124], [2.519, 1.86, 11.683], [9.917, 2.386, 17.455], [1.15, 9.919, 18.547], [4.837, 10.214, 19.016], [6.472, 4.134, 16.931], [5.438, 6.24, 15.806]]}, "structure_after_r2SCAN": {"cell_angstrom": [10.5, 10.5, 31.0], "elements": "Si O Si O O O O O O Si O O O O Si Si O Si O Si O O O O Si O Si Si O O Si O O Si Si Si O O O Si O Si O O O Si Si Si Si O O O O O O O O O O O Si Si O O Si O O Si O O O O O O O Hf Hf O O Hf O O O Hf O O Hf O Hf O O Hf O Hf O O Hf Hf O O Hf O O Hf O O O O Hf Hf Hf O O O O O Hf O Hf O O O O O O O O Hf Hf O O O Hf Hf Hf O O O O O O Hf Hf O O Ba Ba Tl Tl Tl O Tl O O O Ba Ba O O O Tl Ba Ba Tl O", "tags": "000101000011010100011110011110011111011001010010000110010001110111100011112121111121212121212111112212112121222211122122222112111221221212221222111111111111111111111", "positions_angstrom": [[9.522, 5.212, 6.572], [1.116, 10.161, 7.782], [8.882, 2.516, 6.565], [2.354, 9.705, 11.645], [2.77, 6.05, 5.74], [8.254, 2.846, 12.742], [8.828, 3.955, 5.788], [6.67, 3.954, 9.138], [2.35, 8.626, 5.857], [1.227, 9.735, 6.193], [0.885, 5.815, 12.593], [8.958, 5.283, 12.608], [7.623, 1.512, 6.298], [5.807, 8.625, 12.834], [9.323, 7.994, 6.512], [3.387, 4.407, 9.306], [2.025, 3.406, 5.477], [4.542, 7.228, 9.023], [2.175, 1.933, 7.528], [3.204, 0.476, 11.1], [6.226, 2.399, 11.086], [0.776, 1.77, 9.725], [4.708, 0.299, 11.596], [5.944, 7.46, 8.204], [6.15, 8.318, 6.824], [4.133, 8.307, 10.158], [9.973, 6.549, 12.241], [10.315, 7.945, 9.605], [2.994, 0.442, 9.496], [8.635, 5.38, 7.94], [1.447, 2.0, 6.07], [6.951, 9.669, 10.607], [5.83, 2.811, 13.72], [6.079, 9.911, 11.976], [9.211, 3.827, 11.896], [1.369, 2.796, 10.852], [1.71, 0.561, 5.35], [4.265, 3.096, 9.588], [2.836, 7.982, 17.038], [3.375, 7.465, 6.308], [9.518, 6.581, 5.729], [6.758, 2.187, 12.589], [7.717, 8.217, 6.404], [4.286, 5.739, 9.67], [3.365, 7.484, 7.933], [2.111, 4.739, 6.453], [2.663, 8.274, 10.913], [8.258, 4.146, 8.915], [6.875, 0.624, 7.464], [3.033, 4.495, 7.749], [9.944, 7.774, 8.018], [6.897, 0.563, 12.894], [0.229, 3.187, 11.936], [5.924, 9.937, 6.916], [8.842, 2.826, 8.163], [9.592, 9.295, 10.102], [4.935, 7.755, 5.853], [0.576, 4.932, 6.952], [10.242, 9.147, 5.823], [1.431, 8.006, 9.894], [8.318, 10.322, 9.938], [5.811, 2.674, 9.57], [5.98, 1.523, 8.457], [9.815, 6.766, 10.61], [2.38, 6.115, 13.125], [8.927, 4.149, 10.356], [8.726, 1.116, 10.735], [1.67, 0.915, 8.68], [10.326, 1.927, 6.193], [8.086, 10.448, 8.309], [2.044, 4.126, 10.201], [2.341, 6.846, 14.576], [2.508, 4.501, 20.74], [9.339, 9.747, 20.456], [1.05, 5.11, 25.376], [2.636, 3.087, 17.498], [8.056, 6.556, 23.846], [7.698, 3.852, 20.851], [8.234, 5.418, 18.076], [10.05, 8.165, 21.254], [8.495, 10.35, 17.542], [1.017, 1.861, 21.656], [6.299, 2.72, 23.37], [9.662, 2.63, 21.153], [1.044, 2.667, 25.314], [5.505, 9.613, 16.594], [2.799, 3.963, 24.953], [2.724, 1.952, 19.3], [6.3, 3.97, 24.957], [8.05, 1.396, 21.7], [4.554, 10.361, 25.373], [2.903, 2.587, 21.155], [9.797, 7.962, 23.355], [2.836, 8.079, 21.299], [8.112, 7.04, 21.595], [1.334, 9.192, 20.773], [8.032, 10.762, 19.384], [3.376, 6.221, 16.336], [6.304, 10.69, 23.56], [8.056, 10.368, 25.371], [6.278, 2.439, 21.169], [2.804, 5.434, 23.561], [4.493, 9.092, 20.974], [6.162, 7.94, 21.138], [9.8, 10.689, 23.549], [1.106, 4.596, 18.189], [2.798, 2.713, 23.365], [10.067, 4.518, 20.623], [4.554, 1.304, 23.851], [9.804, 9.216, 24.939], [1.051, 1.301, 23.838], [9.792, 2.716, 23.359], [9.973, 6.966, 19.621], [4.038, 5.016, 18.03], [2.783, 6.865, 19.687], [8.052, 2.674, 25.322], [4.554, 6.552, 23.849], [4.538, 6.639, 21.737], [2.805, 9.215, 24.943], [6.314, 7.968, 23.364], [2.807, 7.961, 23.36], [2.806, 10.686, 23.552], [4.548, 5.113, 25.381], [4.21, 2.158, 16.71], [6.801, 9.112, 19.652], [1.053, 7.92, 25.308], [4.518, 1.439, 21.744], [1.085, 5.621, 19.856], [8.293, 5.561, 19.988], [8.063, 7.924, 25.321], [6.303, 5.44, 23.567], [6.428, 1.499, 19.414], [8.051, 1.308, 23.844], [1.053, 6.547, 23.842], [4.322, 5.464, 19.961], [4.546, 2.67, 25.326], [9.55, 1.784, 19.363], [4.559, 7.92, 25.319], [8.053, 5.118, 25.378], [9.802, 5.434, 23.557], [6.214, 6.386, 19.778], [6.309, 9.218, 24.949], [9.799, 3.964, 24.949], [1.054, 10.361, 25.364], [2.949, 7.223, 12.067], [3.266, 2.678, 14.203], [5.751, 6.136, 13.11], [3.61, 9.457, 15.278], [0.427, 8.495, 15.031], [9.884, 0.282, 12.585], [1.287, 1.801, 16.848], [-0.255, 5.595, 16.497], [3.428, 4.919, 13.074], [4.837, 3.704, 20.637], [1.095, 6.768, 21.769], [7.038, 7.831, 17.271], [6.623, 1.014, 15.748], [9.714, 7.857, 13.094], [2.51, 4.403, 15.914], [2.492, 1.863, 11.658], [9.618, 2.572, 17.028], [0.76, 10.295, 18.449], [4.444, 10.501, 18.742], [6.148, 4.209, 16.823], [5.221, 6.334, 15.677]]}, "run_times": ["melt and quench of 2 cells with the learned potential PET-MAD, 64 runs (165 atoms): 3,746 to 5,618 s each on 4 vCPUs (AMD EPYC).", "r²SCAN relaxation, 124 runs (165 atoms): 135 to 843 s each on 16 vCPUs (AMD EPYC, Intel Xeon).", "HSE06 single point, 4 runs (165 atoms): 507 to 550 s each on 16 vCPUs (AMD EPYC)."]}